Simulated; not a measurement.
{"formula": "Ba2Cu4SnGe3", "space_group": "P-4m2", "property": "band gap", "method": {"name": "HSE06, without phonons or spin–orbit coupling", "program": "dft", "known_error": "In our tests HSE06 closed several narrow gaps, of up to 0.3 eV, and an optical one of 0.75 eV. A zero can also be false where the real crystal has a lower symmetry."}, "structure": {"cell": {"a": 4.42, "c": 10.632}, "sites": [["Ba", "2g", 0, 0.5, 0.2384], ["Cu", "1a", 0, 0, 0], ["Cu", "1b", 0.5, 0.5, 0], ["Cu", "2g", 0, 0.5, 0.6375], ["Sn", "1c", 0.5, 0.5, 0.5], ["Ge", "1d", 0, 0, 0.5], ["Ge", "2g", 0, 0.5, 0.8847]], "relaxed_in": "r²SCAN", "starting_structure": "a calculated one from the Alexandria database"}, "values": {"band_gap_eV": 0.0, "band_gap_with_spin_orbit_eV": null}, "ground_state": {"method": "r²SCAN", "program": "dft", "energy_above_hull_meV_per_atom": 83, "band_gap_eV": 0.0, "band_gap_with_spin_orbit_eV": 0.0, "magnetic_order": "none"}, "notes_on_the_results": {"notes": ["HSE06 with spin–orbit coupling wasn't run, since so plain a metal would have no gap with it either."]}, "run_times": {"this_property": ["HSE06 single point with band energies (10 atoms, 72 k-points, bands at 9 k-points): 33 s on 16 vCPUs (AMD EPYC)."]}}